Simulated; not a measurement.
{"formula": "LaSc3(BO3)4", "space_group": "C2/c", "property": "spin–orbit splittings at the band edges", "method": {"name": "r²SCAN with spin–orbit coupling", "program": "dft", "known_error": "In our tests on 11 semiconductors with no atom heavier than tellurium, r²SCAN's split-off energies were typically 5% under the measured ones (in Carrier and Wei, arXiv:cond-mat/0403409), while its gaps are usually too narrow, and its spin splittings have had only one test against measurement (Sakano et al., arXiv:1205.3005)."}, "notes": ["The bands, and so the gap, were made self-consistent with spin–orbit coupling, with no atom moved.", "The crystal has an inversion, which with time reversal keeps every level twofold, so no band's spins are split.", "Coordinates of k are in the reciprocal axes of the conventional cell.", "The remaining notes are on the crystal's structure and ground state.", "The gap in r²SCAN is typically 20 to 30% too narrow, by our tests."], "values": {"r²SCAN_gap_without_the_coupling_eV": 4.99, "r²SCAN_gap_with_the_coupling_eV": 4.97, "valence_top_at": "Γ", "conduction_bottom_at": "near k = (0, 0.67, 0)", "valence_spin_splitting_meV": 0, "valence_spin_splitting_coefficient_α_eV_Å": 0, "conduction_spin_splitting_meV": 0, "conduction_spin_splitting_coefficient_α_eV_Å": 0}, "structure": {"cell": {"a": 7.732, "b": 9.886, "c": 12.071, "beta": 105.32}, "sites": [["La", "4e", 0, 0.0372, 0.25], ["Sc", "4e", 0, 0.575, 0.25], ["Sc", "8f", 0.0487, 0.2509, 0.5258], ["B", "8f", 0.2014, 0.3056, 0.2258], ["B", "8f", 0.246, 0.025, 0.0002], ["O", "8f", 0.0684, 0.24, 0.1468], ["O", "8f", 0.0994, 0.0922, 0.9334], ["O", "8f", 0.11, 0.4063, 0.9313], ["O", "8f", 0.1634, 0.2717, 0.7061], ["O", "8f", 0.2025, 0.4428, 0.2417], ["O", "8f", 0.245, 0.1145, 0.4935]], "relaxed_in": "r²SCAN", "starting_structure": "a measured one from the Crystallography Open Database"}, "ground_state": {"method": "r²SCAN", "program": "dft", "energy_above_hull_meV_per_atom": 0, "magnetic_order": "none"}, "notes_on_the_results": {"notes": ["Without the coupling, neither edge is a threefold level that lies clear of the other bands, so no split-off energy is given.", "The remaining notes are on the crystal's structure and ground state.", "The crystal's relaxation began in space group Cc with 40 atoms in the primitive cell, and ended within 0.03 Å of the higher symmetry of space group C2/c."]}, "run_times": {"this_property": ["r²SCAN+SOC single point with band energies (40 atoms, 24 k-points, with a search for the band edges over many further k-points): 65 s on 16 vCPUs (AMD EPYC)."]}}